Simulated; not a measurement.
{"formula": "KNb4O5F", "space_group": "P4/mmm", "property": "Bader charges", "method": {"name": "r²SCAN, with Bader's analysis of the density", "program": "our DFT code", "known_error": "In our tests on over 100 crystals, our DFT code's and VASP's mean charges of an element differed by 0.01 e in the median, and by about 0.3 e at most, in perchlorates, where our DFT code's match a calculation with all the electrons."}, "notes": ["Sites are numbered by element in the order of the structure's list, and are given only where an element's atoms differ by 0.05 e or more.", "A Bader charge is not an oxidation state: in a salt it's usually smaller, and in an alloy it also counts how the atoms share the space.", "Our own script averages the atoms' charges, and gives any maximum of the density on a bond between two like atoms of a non-metal or metalloid to those atoms.", "Electrons between the atoms, as in an electride, count as an atom's unless the density has a maximum there."], "values": {"mean_charges_e": {"K": 0.88, "Nb": 1.59, "O": -1.29, "F": -0.81}, "charges_of_unlike_sites_e": {"Nb1": 1.33, "Nb2": 1.84}, "mean_basin_volumes_Å3": {"K": 18.0, "Nb": 12.5, "O": 12.7, "F": 13.6}}, "structure": {"cell": {"a": 4.162, "c": 8.38}, "sites": [["K", "1a", 0, 0, 0], ["Nb", "2e", 0, 0.5, 0.5], ["Nb", "2h", 0.5, 0.5, 0.2619], ["O", "1b", 0, 0, 0.5], ["O", "4i", 0, 0.5, 0.2493], ["F", "1c", 0.5, 0.5, 0]], "relaxed_in": "r²SCAN", "starting_structure": "a measured one from the Crystallography Open Database"}, "ground_state": {"method": "r²SCAN", "program": "our DFT code", "energy_above_hull_meV_per_atom": 0, "magnetic_order": "none"}, "run_times": {"this_property": ["Our DFT code, r²SCAN single point with Bader charges (11 atoms, 576 k-points): 19 s on 4 vCPUs (AMD EPYC)."]}}